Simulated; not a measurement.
{"formula": "Na2LiScCl6", "space_group": "R3", "property": "relaxed structure and formation energy", "method": {"name": "r²SCAN", "program": "dft", "known_error": "On oxides and halides in our tests, it missed measured formation enthalpies by 0.07 eV per atom and volumes by 1% on average. Its competing phases and elements may have used any of our builds. Put on one zero, their energies agreed within 0.13 meV per atom in nine of ten, but about one magnetic run in fifty ended in another state."}, "notes": ["A learned potential took the relaxation's first steps, and DFT finished it. No distortion of lower symmetry was looked for, except any that an order of spins or orbitals brings, so the crystal may be unstable against one.", "The hull is built from a list of measured and predicted phases of these elements, in the same method. Most of those were relaxed by a learned potential and then loosely by DFT, which in a few left the potential's cell as it was.", "In our tests the cohesive energies of 22 transition metals missed by 0.4 eV per atom on average, and a compound carries its elements' errors in proportion.", "A label such as Na1 counts that element's sites, in the structure's order.", "The formation energy is relative to bcc Na, bcc Li, hcp Sc (ferromagnetic in r²SCAN, unlike the real metal; the moments lower that metal by about 40 meV per Sc atom) and Cl₂ molecules.", "The gap of a halide in r²SCAN is typically 25 to 35% too narrow, by our tests."], "values": {"formation_energy_eV_per_atom": -2.227, "energy_above_hull_meV_per_atom": 11, "cohesive_energy_eV_per_atom": 3.78, "band_gap_eV": 4.48, "gap_is_direct": false, "least_direct_gap_eV": 4.52, "density_g_per_cm3": 2.24, "volume_Å3_per_atom": 23.02, "magnetic_order": "none", "dimensions_of_bonding": 3, "is_polar": true, "nearest_neighbours_Å": {"Sc–Cl": 2.48, "Li–Cl": 2.51, "Na–Cl": 2.75}, "neighbours": {"Na1": "6 Cl (3 at 2.75 and 3 at 2.84 Å) [NaCl₆ octahedron, angles 78 to 108°]", "Na2": "6 Cl (3 at 2.75 and 3 at 2.88 Å) [NaCl₆ octahedron, angles 74 to 109°]", "Li": "6 Cl (3 at 2.51 and 3 at 2.75 Å) [LiCl₆ octahedron, angles 83 to 98°]", "Sc": "6 Cl (3 at 2.48 and 3 at 2.52 Å) [ScCl₆ octahedron]", "Cl1": "1 Sc at 2.48 Å, 2 Na at 2.75 and 2.84 Å and 1 Li at 2.75 Å", "Cl2": "1 Li at 2.51 Å, 1 Sc at 2.52 Å and 2 Na at 2.75 and 2.88 Å"}, "shortest_distances_of_other_pairs_Å": {"Na–Sc": 3.61, "Na–Li": 3.69}, "lowest_mixture_of_other_formulas": [{"formula": "Na3ScCl6", "space_group": "P-31c", "share_of_atoms": 0.667, "formation_energy_eV_per_atom": -2.247, "structure_is_by_analogy": true}, {"formula": "LiCl", "space_group": "Fm-3m", "share_of_atoms": 0.2, "formation_energy_eV_per_atom": -2.071, "structure_is_from": "the Materials Project"}, {"formula": "ScCl3", "space_group": "R-3", "share_of_atoms": 0.133, "formation_energy_eV_per_atom": -2.446, "structure_is_from": "the Materials Project"}], "energy_above_that_mixture_meV_per_atom": 11}, "structure": {"cell": {"a": 6.719, "c": 17.669}, "sites": [["Na", "3a", 0, 0, 0], ["Na", "3a", 0, 0, 0.4934], ["Li", "3a", 0, 0, 0.2086], ["Sc", "3a", 0, 0, 0.6975], ["Cl", "9b", 0.0028, 0.387, 0.4412], ["Cl", "9b", 0.0568, 0.7057, 0.2774]], "relaxed_in": "r²SCAN", "before_relaxation": {"source": "a calculated one from the Alexandria database", "space_group": "R3", "cell": {"a": 6.8, "c": 17.846}, "sites": [["Na", "3a", 0, 0, 0], ["Na", "3a", 0, 0, 0.4932], ["Li", "3a", 0, 0, 0.2125], ["Sc", "3a", 0, 0, 0.6984], ["Cl", "9b", 0.0047, 0.3897, 0.4414], ["Cl", "9b", 0.0594, 0.7076, 0.2784]]}}, "notes_on_the_results": {"notes": ["Through its 6 Cl, Na1 shares a face with 1 Li, edges with 3 Sc, and corners with 6 Na (Na–Cl–Na 118 to 123°) and 3 Li. Through its 6 Cl, Na2 shares a face with 1 Sc, edges with 3 Li, and corners with 6 Na (Na–Cl–Na 118 to 123°) and 3 Sc. Through its 6 Cl, Li shares a face with 1 Na, edges with 3 Na, and corners with 3 Na and 6 Sc. Through its 6 Cl, Sc shares a face with 1 Na, edges with 3 Na, and corners with 3 Na and 6 Li.", "Another structure of this formula, one from the Materials Project in space group Fm-3m, lies 101 meV per atom above the crystal.", "No moments survive from a start with parallel spins.", "The band gap is indirect, from Γ to the zone-boundary point k = (0.5, 0, 0.5). The least direct gap lies at Γ. Here k is in the reciprocal axes of the conventional cell."]}, "run_times": {"relaxation_and_ground_state": ["The learned potential PET-MAD, first guess at the structure, which DFT may not use (10 atoms): 17 s on 4 vCPUs (AMD EPYC).", "r²SCAN single point, 2 runs (10 atoms): 20 s (50 k-points, spin-polarised) and 24 s (6×6×6 k-mesh) on 4 vCPUs (Intel Xeon).", "r²SCAN relaxation (10 atoms, 50 k-points, 5 steps): 17 s on 4 vCPUs (Intel Xeon).", "r²SCAN single point with band energies, 2 runs (10 atoms, 50 k-points): 11 s (bands at 10 k-points) and 18 s (bands at 40 k-points) on 4 vCPUs (Intel Xeon).", "Together these used 7.1 vCPU-minutes."]}}